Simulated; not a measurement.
{"formula": "CuZn3InS5", "space_group": "P1", "property": "Raman spectrum", "method": {"name": "harmonic modes at Γ, from force constants, Born charges and Raman tensors by perturbation theory in r²SCAN, with Placzek's formula for a powder's areas at 532 nm and 300 K, off resonance", "program": "The DFT code, with our own scripts for the modes, their symmetries and their areas", "known_error": "In our tests on 40 insulators, half of 110 measured Raman lines were met within 1.4%, and nine in ten within 7%; the line of largest area was the one that is measured strongest in 8 of 10 crystals (whose spectra we took from memory), and no efficiency was set against a measured one."}, "notes": ["Strongest means of largest area. Widths aren't calculated, and a narrow line may stand taller.", "Only a few kinds of bond are examined in naming a mode's motion, so it may also stretch others.", "Polar modes are given at their transverse frequencies, with only the Raman area that is scattered within about 15 cm⁻¹ of those. Their longitudinal and oblique waves scatter at other frequencies, and are left out of the lines, the total and the shares.", "Copper's filled 3d levels lie too high in r²SCAN, which often makes the gap far too narrow, so the electrons' response may be several times too large.", "Stability away from Γ wasn't calculated.", "The remaining notes are on the crystal's structure and ground state.", "r²SCAN puts Cu's and Ag's filled d levels too high, so such a compound's gap is typically 0.6 to 1.1 eV too narrow, and can close."], "caution": "Some of these results are doubtful; see the notes after them.", "values": {"lines_allowed_by_symmetry": 57, "strongest_line_cm-1": 282, "strongest_line_percent_of_area": 14, "strongest_line_efficiency_1e-9_per_cm_per_sr": 600, "total_efficiency_1e-9_per_cm_per_sr": 4200, "lines": [{"frequency_cm-1": 63, "symmetry": "A", "area_percent_of_strongest": 4, "kinetic_energy_and_motion": "In 33%, Zn 29%, S 21%"}, {"frequency_cm-1": 63, "symmetry": "A", "area_percent_of_strongest": 5, "kinetic_energy_and_motion": "In 35%, Zn 27%, S 21%"}, {"frequency_cm-1": 71, "symmetry": "A", "area_percent_of_strongest": 1, "kinetic_energy_and_motion": "In 49%, Zn 30%, S 18%"}, {"frequency_cm-1": 75, "symmetry": "A", "area_percent_of_strongest": 1, "kinetic_energy_and_motion": "Cu 36%, Zn 33%, S 20%"}, {"frequency_cm-1": 76, "symmetry": "A", "area_percent_of_strongest": 1, "kinetic_energy_and_motion": "Cu 34%, Zn 31%, S 19%"}, {"frequency_cm-1": 79, "symmetry": "A", "area_percent_of_strongest": 1, "kinetic_energy_and_motion": "Zn 51%, Cu 20%, S 20%"}, {"frequency_cm-1": 86, "symmetry": "A", "area_percent_of_strongest": 2, "kinetic_energy_and_motion": "Cu 39%, Zn 27%, In 19%"}, {"frequency_cm-1": 87, "symmetry": "A", "area_percent_of_strongest": 2, "kinetic_energy_and_motion": "Cu 39%, In 24%, Zn 23%"}, {"frequency_cm-1": 89, "symmetry": "A", "area_percent_of_strongest": 2, "kinetic_energy_and_motion": "Cu 34%, Zn 32%, In 20%"}, {"frequency_cm-1": 92, "symmetry": "A", "area_percent_of_strongest": 4, "kinetic_energy_and_motion": "Zn 32%, Cu 30%, In 25%"}, {"frequency_cm-1": 95, "symmetry": "A", "area_percent_of_strongest": 1, "kinetic_energy_and_motion": "Zn 49%, Cu 23%"}, {"frequency_cm-1": 97, "symmetry": "A", "area_percent_of_strongest": 2, "kinetic_energy_and_motion": "Zn 50%, Cu 21%, In 15%"}, {"frequency_cm-1": 97, "symmetry": "A", "area_percent_of_strongest": 2, "kinetic_energy_and_motion": "Zn 53%, In 17%, Cu 17%"}, {"frequency_cm-1": 99, "symmetry": "A", "area_percent_of_strongest": 3, "kinetic_energy_and_motion": "Zn 55%, In 18%"}, {"frequency_cm-1": 105, "symmetry": "A", "area_percent_of_strongest": 2, "kinetic_energy_and_motion": "Zn 71%"}, {"frequency_cm-1": 105, "symmetry": "A", "area_percent_of_strongest": "<1", "kinetic_energy_and_motion": "Zn 71%"}, {"frequency_cm-1": 111, "symmetry": "A", "area_percent_of_strongest": 1, "kinetic_energy_and_motion": "Zn 66%"}, {"frequency_cm-1": 113, "symmetry": "A", "area_percent_of_strongest": 1, "kinetic_energy_and_motion": "Zn 76%"}, {"frequency_cm-1": 133, "symmetry": "A", "area_percent_of_strongest": 7, "kinetic_energy_and_motion": "Zn 54%, Cu 19%, S 15%"}, {"frequency_cm-1": 137, "symmetry": "A", "area_percent_of_strongest": 2, "kinetic_energy_and_motion": "Zn 55%, S 17%, In 15%"}, {"frequency_cm-1": 154, "symmetry": "A", "area_percent_of_strongest": 4, "kinetic_energy_and_motion": "Zn 61%, Cu 19%"}, {"frequency_cm-1": 157, "symmetry": "A", "area_percent_of_strongest": 9, "kinetic_energy_and_motion": "Zn 60%, Cu 19%"}, {"frequency_cm-1": 163, "symmetry": "A", "area_percent_of_strongest": 10, "kinetic_energy_and_motion": "Zn 58%, Cu 21%"}, {"frequency_cm-1": 165, "symmetry": "A", "area_percent_of_strongest": 14, "kinetic_energy_and_motion": "Zn 61%, Cu 21%"}, {"frequency_cm-1": 168, "symmetry": "A", "area_percent_of_strongest": 3, "kinetic_energy_and_motion": "Zn 62%, Cu 19%"}, {"frequency_cm-1": 170, "symmetry": "A", "area_percent_of_strongest": 6, "kinetic_energy_and_motion": "Zn 73%, Cu 17%"}, {"frequency_cm-1": 183, "symmetry": "A", "area_percent_of_strongest": 2, "kinetic_energy_and_motion": "Zn 86%"}, {"frequency_cm-1": 253, "symmetry": "A", "area_percent_of_strongest": 25, "kinetic_energy_and_motion": "S 81%; stretches Cu–S and Zn–S"}, {"frequency_cm-1": 256, "symmetry": "A", "area_percent_of_strongest": 24, "kinetic_energy_and_motion": "S 74%, Zn 18%; stretches Zn–S"}, {"frequency_cm-1": 260, "symmetry": "A", "area_percent_of_strongest": 16, "kinetic_energy_and_motion": "S 74%, Zn 18%; stretches Zn–S and Cu–S"}, {"frequency_cm-1": 264, "symmetry": "A", "area_percent_of_strongest": 12, "kinetic_energy_and_motion": "S 70%, Zn 22%; stretches Zn–S"}, {"frequency_cm-1": 267, "symmetry": "A", "area_percent_of_strongest": 27, "kinetic_energy_and_motion": "S 79%, Zn 15%; stretches Zn–S and Cu–S"}, {"frequency_cm-1": 274, "symmetry": "A", "area_percent_of_strongest": 9, "kinetic_energy_and_motion": "S 81%; stretches Zn–S"}, {"frequency_cm-1": 279, "symmetry": "A", "area_percent_of_strongest": 9, "kinetic_energy_and_motion": "S 80%, Zn 15%; stretches Zn–S"}, {"frequency_cm-1": 280, "symmetry": "A", "area_percent_of_strongest": 12, "kinetic_energy_and_motion": "S 83%; stretches Zn–S"}, {"frequency_cm-1": 282, "symmetry": "A", "area_percent_of_strongest": 100, "kinetic_energy_and_motion": "S 89%; stretches Zn–S and Cu–S"}, {"frequency_cm-1": 284, "symmetry": "A", "area_percent_of_strongest": 25, "kinetic_energy_and_motion": "S 85%; stretches Zn–S"}, {"frequency_cm-1": 288, "symmetry": "A", "area_percent_of_strongest": 22, "kinetic_energy_and_motion": "S 83%; stretches Zn–S"}, {"frequency_cm-1": 291, "symmetry": "A", "area_percent_of_strongest": 14, "kinetic_energy_and_motion": "S 90%; stretches Zn–S"}, {"frequency_cm-1": 293, "symmetry": "A", "area_percent_of_strongest": 20, "kinetic_energy_and_motion": "S 87%; stretches Zn–S"}, {"frequency_cm-1": 297, "symmetry": "A", "area_percent_of_strongest": 23, "kinetic_energy_and_motion": "S 85%; stretches Zn–S"}, {"frequency_cm-1": 299, "symmetry": "A", "area_percent_of_strongest": 19, "kinetic_energy_and_motion": "S 85%; stretches Zn–S"}, {"frequency_cm-1": 302, "symmetry": "A", "area_percent_of_strongest": 10, "kinetic_energy_and_motion": "S 86%; stretches Zn–S"}, {"frequency_cm-1": 303, "symmetry": "A", "area_percent_of_strongest": 18, "kinetic_energy_and_motion": "S 88%; stretches Zn–S"}, {"frequency_cm-1": 309, "symmetry": "A", "area_percent_of_strongest": 32, "kinetic_energy_and_motion": "S 87%; stretches Zn–S"}, {"frequency_cm-1": 311, "symmetry": "A", "area_percent_of_strongest": 18, "kinetic_energy_and_motion": "S 85%; stretches Zn–S"}, {"frequency_cm-1": 313, "symmetry": "A", "area_percent_of_strongest": 52, "kinetic_energy_and_motion": "S 91%; stretches Zn–S"}, {"frequency_cm-1": 315, "symmetry": "A", "area_percent_of_strongest": 23, "kinetic_energy_and_motion": "S 86%; stretches Zn–S"}, {"frequency_cm-1": 319, "symmetry": "A", "area_percent_of_strongest": 22, "kinetic_energy_and_motion": "S 89%; stretches Zn–S"}, {"frequency_cm-1": 325, "symmetry": "A", "area_percent_of_strongest": 7, "kinetic_energy_and_motion": "S 90%; stretches Zn–S"}, {"frequency_cm-1": 327, "symmetry": "A", "area_percent_of_strongest": 10, "kinetic_energy_and_motion": "S 88%; stretches Zn–S"}, {"frequency_cm-1": 331, "symmetry": "A", "area_percent_of_strongest": 11, "kinetic_energy_and_motion": "S 89%; stretches Zn–S"}, {"frequency_cm-1": 334, "symmetry": "A", "area_percent_of_strongest": 12, "kinetic_energy_and_motion": "S 89%"}, {"frequency_cm-1": 334, "symmetry": "A", "area_percent_of_strongest": 6, "kinetic_energy_and_motion": "S 92%; stretches Zn–S"}, {"frequency_cm-1": 338, "symmetry": "A", "area_percent_of_strongest": 8, "kinetic_energy_and_motion": "S 88%"}, {"frequency_cm-1": 340, "symmetry": "A", "area_percent_of_strongest": 8, "kinetic_energy_and_motion": "S 90%; stretches Zn–S"}, {"frequency_cm-1": 347, "symmetry": "A", "area_percent_of_strongest": 9, "kinetic_energy_and_motion": "S 86%; stretches Zn–S"}], "optical_modes_by_where_symmetry_allows_them": {"Raman and infrared": "57A"}, "mean_electronic_permittivity": 6.23}, "structure": {"cell": {"a": 6.321, "b": 6.658, "c": 10.172, "alpha": 109.11, "beta": 90.02, "gamma": 89.97}, "sites": [["Cu", "1a", 0, 0, 0], ["Cu", "1a", 0.4993, 0.8712, 0.3973], ["Zn", "1a", 0.0033, 0.2028, 0.4015], ["Zn", "1a", 0.4972, 0.265, 0.2067], ["Zn", "1a", 0.496, 0.4629, 0.5892], ["Zn", "1a", 0.4987, 0.6697, 0.0017], ["Zn", "1a", 0.9903, 0.4022, 0.7944], ["Zn", "1a", 0.9972, 0.7995, 0.598], ["In", "1a", 0.499, 0.0616, 0.7994], ["In", "1a", 0.9978, 0.5984, 0.1997], ["S", "1a", 0.3627, 0.9988, 0.0099], ["S", "1a", 0.3657, 0.4143, 0.7971], ["S", "1a", 0.3674, 0.7907, 0.5868], ["S", "1a", 0.3694, 0.1957, 0.3999], ["S", "1a", 0.3907, 0.6001, 0.2006], ["S", "1a", 0.8624, 0.88, 0.4077], ["S", "1a", 0.8675, 0.2478, 0.1984], ["S", "1a", 0.8677, 0.6714, 0.9895], ["S", "1a", 0.8672, 0.4698, 0.5974], ["S", "1a", 0.8913, 0.0678, 0.8014]], "relaxed_in": "r²SCAN", "starting_structure": "a calculated one from the Materials Project"}, "ground_state": {"method": "r²SCAN", "program": "dft", "energy_above_hull_meV_per_atom": 11, "magnetic_order": "none"}, "notes_on_the_results": {"notes": ["In the vibration at 282 cm⁻¹, with the largest move of an atom taken as 0.1 Å, the first-order changes of length include +0.02 to +0.10 Å for Cu–S (2.29 to 2.32 Å long, and changing most at 2.31), −0.11 to +0.08 Å for Zn–S (2.30 to 2.39 Å long, and changing most at 2.35) and −0.05 to +0.02 Å for In–S (2.46 to 2.50 Å long, and changing most at 2.48).", "For the three strongest lines, the sites with at least 15% of the kinetic energy are: S8 (16%) in the A line at 282 cm⁻¹; S10 (35%) and S8 (23%) in the A line at 313 cm⁻¹; S1 (24%) in the A line at 309 cm⁻¹. An element's sites are numbered in the structure's order.", "With a least direct gap of only 1.31 eV in r²SCAN, the Raman strengths are rough, and in our test a gap of 1.2 eV gave ZnO the wrong strongest line. They grow fast as a gap narrows, so any error in the gap shows in them, and a laser of 2.33 eV that is near the real gap, or above it, gives other strengths, by resonance."]}, "run_times": {"this_property": ["r²SCAN DFPT Γ-point phonons, permittivity and Born charges with their ground state (20 atoms, 60 k-points, further k-points of its own for the field's response): 7.4 min on 16 vCPUs (AMD EPYC).", "r²SCAN DFPT Raman tensors and χ⁽²⁾ with their ground state (20 atoms, 48 k-points, 168-point k-mesh for the density and further k-points of its own for the field's response): 33 min on 16 vCPUs (AMD EPYC).", "Together these used 11 vCPU-hours."]}}